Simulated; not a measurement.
{"formula": "La6Al3Se14", "space_group": "P3", "property": "Bader charges", "method": {"name": "r²SCAN+rVV10, with Bader's analysis of the density", "program": "our DFT code", "known_error": "In our tests on over 100 crystals, our DFT code's and VASP's mean charges of an element differed by 0.01 e in the median, and by about 0.3 e at most, in perchlorates, where our DFT code's match a calculation with all the electrons."}, "notes": ["Sites are numbered by element in the order of the structure's list, and are given only where an element's atoms differ by 0.05 e or more.", "A Bader charge is not an oxidation state: in a salt it's usually smaller, and in an alloy it also counts how the atoms share the space.", "Our own script averages the atoms' charges, and gives any maximum of the density on a bond between two like atoms of a non-metal or metalloid to those atoms.", "Electrons between the atoms, as in an electride, count as an atom's unless the density has a maximum there."], "caution": "The crystal's structure or ground state is in some doubt; see the notes after the results.", "structure": {"cell": {"a": 10.626, "c": 6.151}, "sites": [["La", "3d", 0.0339, 0.4742, 0], ["La", "3d", 0.2978, 0.1934, 0.5001], ["Al", "1a", 0, 0, 0.0849], ["Al", "1b", "1/3", "2/3", 0.5896], ["Al", "1c", "2/3", "1/3", 0.7298], ["Se", "1a", 0, 0, 0.7052], ["Se", "1b", "1/3", "2/3", 0.2087], ["Se", "3d", 0.0894, 0.239, 0.2264], ["Se", "3d", 0.186, 0.7584, 0.7302], ["Se", "3d", 0.4306, 0.2416, 0.9622], ["Se", "3d", 0.5185, 0.0959, 0.4986]], "relaxed_in": "r²SCAN+rVV10", "starting_structure": "a calculated one from the Alexandria database"}, "values": {"mean_charges_e": {"La": 1.86, "Al": 2.21, "Se": -1.27}, "charges_of_unlike_sites_e": {"Al1": 2.23, "Al2": 2.23, "Al3": 2.17, "Se1": -1.33, "Se2": -1.32, "Se3": -1.28, "Se4": -1.26, "Se5": -1.26, "Se6": -1.25}, "mean_basin_volumes_Å3": {"La": 21.5, "Al": 5.9, "Se": 32.5}}, "ground_state": {"method": "r²SCAN+rVV10", "program": "our DFT code", "energy_above_hull_meV_per_atom": 32, "magnetic_order": "none"}, "notes_on_the_results": {"notes": ["The remaining notes are on the crystal's structure and ground state.", "The ground state's Fermi level lies about 0.3 eV below a gap of about 1.9 eV, with 1 hole between them for every 23 atoms. A functional without exact exchange, or a high symmetry, can spread out a carrier that the real crystal traps."]}, "run_times": {"this_property": ["Our DFT code, r²SCAN+rVV10 single point with Bader charges (23 atoms, 162 k-points): 37 s on 16 vCPUs (AMD EPYC)."]}}